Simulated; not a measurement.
{"formula": "LiNi2Sn", "space_group": "Fm-3m", "property": "electron–phonon coupling and superconductivity", "method": {"name": "Harmonic phonons and their coupling to the electrons by linear response in r²SCAN, without spin–orbit coupling, and then the isotropic Eliashberg equations, with an assumed μ* of 0.13, the conventional value (arXiv:cond-mat/9604124), which we take at the phonons' root mean square energy", "program": "dft", "known_error": "In our tests on 39 superconductors it gave 0.3 to 5.5 times the measured transition temperature, and typically 1.3 times, on 20 its λ was typically 1.5 times the value inferred from experiment, and a few metals that hardly superconduct, or don't, got transitions of up to 12 K."}, "notes": ["The mesh of phonons stands for a supercell 17 Å wide. The electrons' smearing of 0.4 eV, with which the phonons were calculated, can hide a weak charge-density wave. For the sums over the Fermi surface, the phonons and their coupling were interpolated onto a much denser mesh.", "The anisotropic transition temperature is from equations that let the gap vary over the Fermi surface, and follow the density of states away from the Fermi level.", "A transition temperature of zero means that none was found down to 0.1 K."], "structure": {"cell": {"a": 5.942}, "sites": [["Li", "4a", 0, 0, 0], ["Ni", "8c", 0.25, 0.25, 0.25], ["Sn", "4b", 0.5, 0.5, 0.5]], "relaxed_in": "r²SCAN", "starting_structure": "a measured one from the Crystallography Open Database"}, "values": {"electron_phonon_coupling_lambda": 0.36, "lambda_by_the_element_that_moves": {"Li": 0.02, "Ni": 0.21, "Sn": 0.13}, "three_lowest_branches_share_of_lambda_percent": 69, "most_strongly_coupled_share_of_the_zone_that_gives_half_of_lambda_percent": 29, "superconducting_temperature_K": 0.0, "superconducting_temperature_at_other_mu_star_K": {"0.10": 0.14, "0.16": 0}, "superconducting_temperature_anisotropic_K": 0.11, "sommerfeld_coefficient_with_phonon_enhancement_mJ_per_K2_per_mol_of_formula_units": 7.3, "states_of_both_spins_at_fermi_level_per_eV_per_atom": 0.57, "plasma_energy_eV": 6.5, "root_mean_square_fermi_speed_1e6_m_per_s": 0.61, "coupling_weighted_logarithmic_mean_phonon_energy_meV": 8.0, "coupling_weighted_root_mean_square_phonon_energy_meV": 16, "lambda_times_mean_square_phonon_energy_meV2": 90, "phonon_energy_below_which_half_of_lambda_lies_meV": 9.6, "highest_phonon_energy_meV": 50}, "ground_state": {"method": "r²SCAN", "program": "dft", "energy_above_hull_meV_per_atom": 20, "magnetic_order": "none"}, "notes_on_the_results": {"notes": ["With an eighth of the points on the mesh for the Fermi surface, λ comes out 11% higher. That is usually mostly the coarser mesh's own error, and no error bar. The full mesh's density of states is within 3% of the converged one. There were 2 runs, in which the phonons' mesh, the k-points and the Fermi surface's mesh stood for supercells of the following widths. At 13, 38 and 101 Å, some phonons came out imaginary between the calculated wavevectors. The run at 17, 34 and 109 Å gave this result. Since another run had very soft or imaginary phonons, the crystal may be nearly unstable, and the result is rougher than usual. Plainly interpolated, some phonons would be imaginary, and only their correction on a finer mesh of k-points makes them real, so λ is rougher than usual."]}, "run_times": {"this_property": ["r²SCAN single point (4 atoms, 6×6×6 k-mesh): 4 s on 4 vCPUs (Intel Xeon).", "r²SCAN relaxation, 2 runs (4 atoms, 4 steps): 7 s (9×9×9 k-mesh) and 13 s (16×16×16 k-mesh) on 4 vCPUs (Intel Xeon).", "r²SCAN DFPT electron–phonon coupling with its ground state, Boltzmann resistivity and Eliashberg equations, completed despite an imaginary phonon (4 atoms, 9×9×9 k-mesh, 3×3×3 q-mesh, 24×24×24 fine k- and q-mesh): 3.9 min on 16 vCPUs (AMD EPYC).", "r²SCAN DFPT electron–phonon coupling with its ground state, Boltzmann resistivity and Eliashberg equations (4 atoms, 8×8×8 k-mesh, 4×4×4 q-mesh, 26×26×26 fine k- and q-mesh): 2.3 min on 16 vCPUs (AMD EPYC).", "Together these used 1.7 vCPU-hours."]}}